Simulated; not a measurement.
{"formula": "LiLaBi2", "space_group": "P4/nmm", "property": "surface energy and work function", "of": {"face": "(0 0 1)", "terminations": ["2 Bi, with La at 2.70 Å beneath it as cut", "La, with Bi at 1.11 Å beneath it as cut"]}, "method": {"name": "r²SCAN+rVV10 on a slab", "program": "dft", "known_error": "In our r²SCAN tests, work functions were 0.2 eV too low on average and up to 0.7 (37 faces of 16 crystals), and five elements' mean surface energies within 21% of measurement; compounds' are untested."}, "notes": ["The surface stress is rough: in our test on one face of a metal, it went from 0.8 to 1.9 N/m with the mesh and the thickness.", "The cut breaks 19.8 La–Bi (3.51 Å) bonds per nm², for the two new faces together.", "The slab's two sides differ, so its energy and stress are their means, and any pair of numbers is in the order of the terminations.", "The slab is bare and stoichiometric. A learned potential (PET-OMat) chose its cut and starting positions, from which r²SCAN+rVV10 relaxed it, with its middle held. A reconstruction may have been missed, and no other thickness was tried.", "The values leave out spin–orbit coupling."], "values": {"mean_surface_energy_J_per_m2": 1.12, "work_function_eV": [5.13, 2.45], "mean_tensile_surface_stress_averaged_over_directions_N_per_m": -0.3, "outer_atoms_move_out_from_slab_middle_A": [{"Bi": -0.02}, {"La": -0.36}]}, "structure": {"origin_choice": 2, "cell": {"a": 4.498, "c": 11.16}, "sites": [["Li", "2a", 0.75, 0.25, 0], ["La", "2c", 0.25, 0.25, 0.2583], ["Bi", "2b", 0.75, 0.25, 0.5], ["Bi", "2c", 0.25, 0.25, 0.8412]], "relaxed_in": "r²SCAN+rVV10", "starting_structure": "a calculated one from the Materials Project", "slab": {"atoms": 8, "thickness_A": 11.2, "surface_cell": {"a": 4.5, "b": 4.5, "gamma": 90.0}}}, "ground_state": {"method": "r²SCAN+rVV10", "program": "dft", "energy_above_hull_meV_per_atom": 0, "magnetic_order": "none"}, "notes_on_the_results": {"notes": ["Another cut of this face gives 0.95 J/m²."]}, "run_times": {"this_property": ["The learned potential PET-OMat, first guess at the structure, which DFT may not use (8 atoms): 13 s on 4 vCPUs (Intel Xeon).", "The learned potential PET-OMat, screening and relaxations of candidate slabs, 3 runs (at most 112 atoms): from 25 s (1 face) to 3.0 min (12 faces) on 16 vCPUs, summing to 4.0 min.", "r²SCAN+rVV10 relaxation in a fixed cell (24 atoms, 27 k-points, cell with vacuum, 6 steps): 52 s on 16 vCPUs (AMD EPYC).", "r²SCAN+rVV10 single point, 2 runs: 65 s (8 atoms, 988 k-points) and 74 s (24 atoms, 52 k-points, cell with vacuum) on 4 vCPUs.", "r²SCAN+rVV10 relaxation in a fixed cell, 3 runs (cell with vacuum): from 9 s (8 atoms, 81 k-points, 4 steps) to 43 s (24 atoms, 36 k-points, 7 steps) on 16 vCPUs (AMD EPYC), summing to 72 s.", "r²SCAN+rVV10 single point (8 atoms, 169 k-points, cell with vacuum): 22 s on 4 vCPUs (Intel Xeon).", "r²SCAN+rVV10 single point, 5 runs: from 10 s (8 atoms, 1,014 k-points) to 26 s (24 atoms, 65 k-points, cell with vacuum) on 16 vCPUs (AMD EPYC), summing to 86 s.", "r²SCAN+rVV10 single point with band energies (16 atoms, 91 k-points, bands at 26 k-points, cell with vacuum): 29 s on 16 vCPUs (Intel Xeon).", "Together these used 2.3 vCPU-hours.", "These runs were for 4 cuts of its faces together."]}}